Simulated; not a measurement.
{"formula": "Ba3InS4Cl", "space_group": "I4/mcm", "property": "the band gap in LAK, TASK, mTASK or HLE17, semilocal stand-ins for a hybrid", "method": {"name": "a meta-GGA made for gaps, starting from the crystal as relaxed in r²SCAN+rVV10", "program": "VASP 6.6.1", "settings": {"functional": "TASK"}, "run_in": "TASK", "in_general": "Each meta-GGA is self-consistent on the ground state's structure and magnetic order, without spin–orbit coupling. Against measured gaps, our mean signed errors for s–p semiconductors and for insulators over 4.5 eV were: TASK +0.1 and −0.5 eV, mTASK +0.4 and +0.5, LAK −0.2 and −2.4, HLE17 −0.3 and −1.7, and r²SCAN −0.6 and −2.5. All were low for oxides with empty d shells, and TASK averaged −0.7 in oxides and fluorides. VASP gives the levels, and our own scripts find the band edges. Any check in GPAW calls Libxc through a wrapper of our own for LAK and HLE17, and makes some of its PAW files afresh."}, "structure": {"cell": {"a": 8.335, "c": 14.435}, "sites": [["Ba", "4a", 0, 0, 0.25], ["Ba", "8h", 0.1533, 0.6533, 0], ["In", "4b", 0, 0.5, 0.25], ["S", "16l", 0.1597, 0.6597, 0.3574], ["Cl", "4c", 0, 0, 0]], "relaxed_in": "r²SCAN+rVV10", "starting_structure": "a measured one from the Crystallography Open Database"}, "values": {"band_gap_in_TASK_in_eV": 4.15, "excess_of_the_least_direct_gap_over_the_band_gap_in_TASK_in_eV": 0.11}, "notes_on_the_results": {"notes": ["Band gap in TASK, by VASP, on the structure that r²SCAN+rVV10 gave: 4.15 eV, indirect, from Γ to the zone-boundary point k = (0, 0, 1). The least direct gap is 4.26 eV, at the zone-boundary point k = (0, 0, 1). Here k is in the reciprocal axes of the conventional cell.", "Band gap in r²SCAN+rVV10 itself, by our DFT code in the ground state: 3.26 eV, indirect, from Γ to the zone-boundary point k = (0, 0, 1)."]}, "run_times": {"this_calculation": ["VASP, TASK ground state and band-edge search (18 atoms, 16 k-points): 13 min on 16 vCPUs (AMD EPYC)."]}}